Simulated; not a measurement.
{"formula": "MnTi3Sn2(PO4)6", "space_group": "R3", "property": "band gap", "method": {"name": "HSE06, without phonons or spin–orbit coupling, but for the values that name the coupling", "program": "dft", "known_error": "In our tests on 44 magnetic insulators of 3d metals, HSE06 missed the measured gap, mostly an edge of absorption, by 0.7 eV on average, and was usually too wide."}, "notes": ["HSE06's band edges were sought on its k-mesh, at points where the ground state's bands lie at or near their edges, and where its own levels pointed to a narrower gap. So a place that symmetry doesn't fix is usually taken from those bands, and is only rough.", "Excitations within a partly filled d shell can absorb light far below this gap.", "That is with the moments along c, and is only an estimate, since a magnet's band edges may be other states in the two methods.", "Coordinates of k are in the reciprocal axes of the conventional cell.", "The remaining notes are on the crystal's structure and ground state.", "r²SCAN+U can choose the wrong magnetic order, or give one to a crystal that really has none."], "caution": "The crystal's structure or ground state is in some doubt; see the notes after the results.", "structure": {"cell": {"a": 8.36, "c": 23.463}, "sites": [["Mn", "3a", 0, 0, 0.0083], ["Ti", "3a", 0, 0, 0.1926], ["Ti", "3a", 0, 0, 0.4962], ["Ti", "3a", 0, 0, 0.7016], ["Sn", "3a", 0, 0, 0.3315], ["Sn", "3a", 0, 0, 0.8734], ["P", "9b", 0.0041, 0.2966, 0.0981], ["P", "9b", 0.0544, 0.6747, 0.2652], ["O", "9b", -0.0208, 0.8021, 0.5439], ["O", "9b", -0.0097, 0.8204, 0.2594], ["O", "9b", 0.0624, 0.2111, 0.7479], ["O", "9b", 0.0936, 0.2479, 0.0509], ["O", "9b", 0.1283, 0.4972, 0.1167], ["O", "9b", 0.1747, 0.7232, 0.3182], ["O", "9b", 0.1613, 0.462, 0.8191], ["O", "9b", 0.1853, 0.7327, 0.6037]], "relaxed_in": "r²SCAN+U (U = 1.7 eV on Mn and 1.4 eV on Ti)", "starting_structure": "a calculated one from the Materials Project"}, "values": {"band_gap_eV": 2.9, "gap_type": "direct", "valence_top_at": "near k = (0.13, 0.2, 0.73)", "conduction_bottom_at": "near k = (0.13, 0.2, 0.73)", "least_direct_gap_eV": 2.9, "band_gap_with_spin_orbit_eV": 2.89, "sizes_of_the_largest_moments_within_atomic_spheres_μB": {"Mn": 4.19}}, "ground_state": {"method": "r²SCAN+U", "program": "dft", "energy_above_hull_meV_per_atom": 5, "band_gap_eV": 1.89, "band_gap_with_spin_orbit_eV": 1.88, "magnetic_order": "ferromagnetic", "kind_of_order_is_decided_in_this_method": false}, "notes_on_the_results": {"notes": ["Both edges belong to the majority spin.", "The valence bands are as high at a point near k = (0.25, 0, 1), to within 0.01 eV.", "The gap with spin–orbit coupling is HSE06's, less the 0.01 eV that the coupling takes from the gap in r²SCAN+U on this structure.", "The remaining notes are on the crystal's structure and ground state.", "The magnetic order is undecided, since the lowest states are too close to rank with confidence. The spins lie 8.4 Å or more apart and hardly couple, so they would be paramagnetic at all but the lowest temperatures."]}, "run_times": {"this_property": ["HSE06 single point with band energies (36 atoms, 16 k-points, bands at 5 k-points, spin-polarised): 2.2 min on 16 vCPUs (AMD EPYC)."]}}